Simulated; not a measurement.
{"series": "The ions of MCl2Br3, in the gas", "what_changes": "the central atom, M", "about": "These values are gathered from the members' own records, and the series may have further members that aren't given here. A pair of members is compared in the methods that have both. The methods disagree on it if two put it in opposite orders, each by more than any stated margin, and it's otherwise too close to tell if one is within that margin. Signs are counted likewise. A percentage is null where the mean size is within the margin. Agreement between methods doesn't show that they're right.", "quantities": [{"quantity": "the vertical ionisation energy, in eV", "methods_and_checks": ["Single points in PySCF, in a triple-zeta basis with diffuse functions (quadruple zeta for CCSD(T)), on ωB97X-D3(BJ) structures, with a shared spin–orbit shift and, unless the value is vertical, zero-point energy. A member may never have been made. The check that follows covers only the members that are marked as within it. On 24 measured vertical ionisation energies of transition metals' compounds (d⁰ and d¹⁰ halides and oxides, metallocenes and two carbonyls), ωB97M-V is off by a mean of 0.22 eV (2.3%), which passes the limit of 5% that was set beforehand, as do its trends."], "members": [{"member": "TaCl2Br3", "ωB97M-V": 10.31, "PBE0-D3(BJ)": 10.0, "r²SCAN-D4": 9.8, "B2GP-PLYP-D3(BJ)": 10.22, "CCSD(T)": 10.29}, {"member": "MoCl2Br3", "note": "ωB97M-V is 0.42 eV from CCSD(T) for this value, so the main value is unsure. CCSD(T) is unsure, since its triples move it by 0.60 eV for this value.", "ωB97M-V": 9.33, "PBE0-D3(BJ)": 8.97, "r²SCAN-D4": 8.62, "B2GP-PLYP-D3(BJ)": 8.55, "CCSD(T)": 8.91}, {"member": "WCl2Br3", "note": "ωB97M-V is 0.35 eV from CCSD(T) for this value, so the main value is unsure.", "ωB97M-V": 8.77, "PBE0-D3(BJ)": 8.42, "r²SCAN-D4": 8.16, "B2GP-PLYP-D3(BJ)": 8.16, "CCSD(T)": 8.42}], "agreement": {"margin": 0.05, "all methods": {"on_each_member's_sign": {"agree": 3, "disagree": 0}, "on_each_pair's_order": {"agree": 3, "disagree": 0}}, "PBE0-D3(BJ) against ωB97M-V": {"on_each_member's_sign": {"agree": 3, "disagree": 0}, "on_each_pair's_order": {"agree": 3, "disagree": 0}, "mean_difference": -0.34, "mean_absolute_difference_as_percent_of_the_mean_size": 3.6, "mean_absolute_difference_in_changes_between_members_as_percent_of_their_mean_size": 3.2}, "r²SCAN-D4 against ωB97M-V": {"on_each_member's_sign": {"agree": 3, "disagree": 0}, "on_each_pair's_order": {"agree": 3, "disagree": 0}, "mean_difference": -0.61, "mean_absolute_difference_as_percent_of_the_mean_size": 6.4, "mean_absolute_difference_in_changes_between_members_as_percent_of_their_mean_size": 13.0}, "B2GP-PLYP-D3(BJ) against ωB97M-V": {"on_each_member's_sign": {"agree": 3, "disagree": 0}, "on_each_pair's_order": {"agree": 3, "disagree": 0}, "mean_difference": -0.493, "mean_absolute_difference_as_percent_of_the_mean_size": 5.2, "mean_absolute_difference_in_changes_between_members_as_percent_of_their_mean_size": 44.8}, "CCSD(T) against ωB97M-V": {"on_each_member's_sign": {"agree": 3, "disagree": 0}, "on_each_pair's_order": {"agree": 3, "disagree": 0}, "mean_difference": -0.263, "mean_absolute_difference_as_percent_of_the_mean_size": 2.8, "mean_absolute_difference_in_changes_between_members_as_percent_of_their_mean_size": 26.0}}}, {"quantity": "the adiabatic ionisation energy, in eV", "methods_and_checks": ["Single points in PySCF, in a triple-zeta basis with diffuse functions (quadruple zeta for CCSD(T)), on ωB97X-D3(BJ) structures, with a shared spin–orbit shift and, unless the value is vertical, zero-point energy. A member may never have been made. Each ion has the lowest form that any start reached. Other isomers weren't searched for, and may lie lower. The check that follows covers only the members that are marked as within it. On 23 measured adiabatic ionisation energies of transition metals' compounds (small oxides, carbonyls, Cp compounds and three monofluorides), ωB97M-V is off by a mean of 0.22 eV (2.9%), which passes the limit of 5% that was set beforehand, as do its trends."], "members": [{"member": "TaCl2Br3", "note": "TaCl2Br3⁺ has 1 new Br–Br contact at a bonding distance (2.76 Å). So this value isn't comparable with an intact ion's.", "ωB97M-V": 9.41, "PBE0-D3(BJ)": 9.28, "r²SCAN-D4": 9.27, "B2GP-PLYP-D3(BJ)": 9.37, "CCSD(T)": 9.45}, {"member": "MoCl2Br3", "note": "The triplet of MoCl2Br3⁺ lies too close to its singlet to be sure of its spin.", "ωB97M-V": 9.23, "PBE0-D3(BJ)": 8.89, "r²SCAN-D4": 8.61, "B2GP-PLYP-D3(BJ)": 8.54, "CCSD(T)": 8.89}, {"member": "WCl2Br3", "ωB97M-V": 8.59, "PBE0-D3(BJ)": 8.28, "r²SCAN-D4": 8.07, "B2GP-PLYP-D3(BJ)": 8.09, "CCSD(T)": 8.35}], "agreement": {"margin": 0.05, "all methods": {"on_each_member's_sign": {"agree": 3, "disagree": 0}, "on_each_pair's_order": {"agree": 3, "disagree": 0}}, "PBE0-D3(BJ) against ωB97M-V": {"on_each_member's_sign": {"agree": 3, "disagree": 0}, "on_each_pair's_order": {"agree": 3, "disagree": 0}, "mean_difference": -0.26, "mean_absolute_difference_as_percent_of_the_mean_size": 2.9, "mean_absolute_difference_in_changes_between_members_as_percent_of_their_mean_size": 25.6}, "r²SCAN-D4 against ωB97M-V": {"on_each_member's_sign": {"agree": 3, "disagree": 0}, "on_each_pair's_order": {"agree": 3, "disagree": 0}, "mean_difference": -0.427, "mean_absolute_difference_as_percent_of_the_mean_size": 4.7, "mean_absolute_difference_in_changes_between_members_as_percent_of_their_mean_size": 58.5}, "B2GP-PLYP-D3(BJ) against ωB97M-V": {"on_each_member's_sign": {"agree": 3, "disagree": 0}, "on_each_pair's_order": {"agree": 3, "disagree": 0}, "mean_difference": -0.41, "mean_absolute_difference_as_percent_of_the_mean_size": 4.5, "mean_absolute_difference_in_changes_between_members_as_percent_of_their_mean_size": 79.3}, "CCSD(T) against ωB97M-V": {"on_each_member's_sign": {"agree": 3, "disagree": 0}, "on_each_pair's_order": {"agree": 3, "disagree": 0}, "mean_difference": -0.18, "mean_absolute_difference_as_percent_of_the_mean_size": 2.3, "mean_absolute_difference_in_changes_between_members_as_percent_of_their_mean_size": 46.3}}}, {"quantity": "the adiabatic electron affinity, in eV", "methods_and_checks": ["Single points in PySCF, in a triple-zeta basis with diffuse functions (quadruple zeta for CCSD(T)), on ωB97X-D3(BJ) structures, with a shared spin–orbit shift and, unless the value is vertical, zero-point energy. A member may never have been made. Each ion has the lowest form that any start reached. Other isomers weren't searched for, and may lie lower. The check that follows covers only the members that are marked as within it. On 36 measured adiabatic electron affinities of transition metals' compounds (mostly oxides and carbonyls, with only two halides), ωB97M-V is off by a mean of 0.20 eV (9.8%), which passes the limit of 12% that was set beforehand, as do its trends."], "members": [{"member": "TaCl2Br3", "ωB97M-V": 2.89, "PBE0-D3(BJ)": 2.62, "r²SCAN-D4": 2.47, "B2GP-PLYP-D3(BJ)": 2.55, "CCSD(T)": 2.73}, {"member": "MoCl2Br3", "ωB97M-V": 4.46, "PBE0-D3(BJ)": 4.15, "r²SCAN-D4": 3.97, "B2GP-PLYP-D3(BJ)": 3.95, "CCSD(T)": 4.23}, {"member": "WCl2Br3", "ωB97M-V": 3.71, "PBE0-D3(BJ)": 3.41, "r²SCAN-D4": 3.23, "B2GP-PLYP-D3(BJ)": 3.32, "CCSD(T)": 3.55}], "agreement": {"margin": 0.05, "all methods": {"on_each_member's_sign": {"agree": 3, "disagree": 0}, "on_each_pair's_order": {"agree": 3, "disagree": 0}}, "PBE0-D3(BJ) against ωB97M-V": {"on_each_member's_sign": {"agree": 3, "disagree": 0}, "on_each_pair's_order": {"agree": 3, "disagree": 0}, "mean_difference": -0.293, "mean_absolute_difference_as_percent_of_the_mean_size": 8.0, "mean_absolute_difference_in_changes_between_members_as_percent_of_their_mean_size": 2.5}, "r²SCAN-D4 against ωB97M-V": {"on_each_member's_sign": {"agree": 3, "disagree": 0}, "on_each_pair's_order": {"agree": 3, "disagree": 0}, "mean_difference": -0.463, "mean_absolute_difference_as_percent_of_the_mean_size": 12.6, "mean_absolute_difference_in_changes_between_members_as_percent_of_their_mean_size": 4.5}, "B2GP-PLYP-D3(BJ) against ωB97M-V": {"on_each_member's_sign": {"agree": 3, "disagree": 0}, "on_each_pair's_order": {"agree": 3, "disagree": 0}, "mean_difference": -0.413, "mean_absolute_difference_as_percent_of_the_mean_size": 11.2, "mean_absolute_difference_in_changes_between_members_as_percent_of_their_mean_size": 10.8}, "CCSD(T) against ωB97M-V": {"on_each_member's_sign": {"agree": 3, "disagree": 0}, "on_each_pair's_order": {"agree": 3, "disagree": 0}, "mean_difference": -0.183, "mean_absolute_difference_as_percent_of_the_mean_size": 5.0, "mean_absolute_difference_in_changes_between_members_as_percent_of_their_mean_size": 4.5}}}, {"quantity": "the peak of the total cross section for ionisation by electrons, in Å²", "methods_and_checks": ["The binary-encounter-Bethe (BEB) model, on PySCF's Hartree–Fock orbitals with its threshold moved to DFT's ionisation energy, or on G₀W₀'s levels from ωB97X-D3(BJ). Both have core potentials beyond Ne. On 1 measured peak cross section of a transition metal's compound, BEB on Hartree–Fock's levels is off by 0.30 Å² (2.0%), but that is too few to judge."], "members": [{"member": "TaCl2Br3", "BEB on Hartree–Fock's levels": 20.6, "BEB on G₀W₀'s levels": 23.9}, {"member": "MoCl2Br3", "BEB on Hartree–Fock's levels": 21.0, "BEB on G₀W₀'s levels": 24.8}, {"member": "WCl2Br3", "BEB on Hartree–Fock's levels": 21.0, "BEB on G₀W₀'s levels": 24.8}], "agreement": {"BEB on G₀W₀'s levels against BEB on Hartree–Fock's levels": {"on_each_member's_sign": {"agree": 3, "disagree": 0}, "on_each_pair's_order": {"agree": 2, "disagree": 0, "too_close_to_tell": 1}, "mean_difference": 3.63, "mean_absolute_difference_as_percent_of_the_mean_size": 17.4, "mean_absolute_difference_in_changes_between_members_as_percent_of_their_mean_size": 125.0}}}, {"quantity": "the mean static electronic polarisability, in Å³", "methods_and_checks": ["ωB97M-V without its VV10 term, in PySCF, with all electrons in x2c-TZVPPall and diffuse functions. The polarisability is the electronic part alone, from the dipole in small static fields. The check that follows covers only the members that are marked as within it. On 16 measured polarisabilities (of hydrides, halides, three metallocenes and OsO4), ωB97M-V is off by a mean of 0.31 Å³ (3.6%), which passes the limit of 6% that was set beforehand, as do its trends."], "members": [{"member": "TaCl2Br3", "ωB97M-V": 20.7}, {"member": "MoCl2Br3", "ωB97M-V": 21.6}, {"member": "WCl2Br3", "ωB97M-V": 21.7}]}]}